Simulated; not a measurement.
{"formula": "SrTa2O6", "space_group": "Pnma", "property": "pair of antisites", "of": {"defect": "Sr and Ta on each other's sites", "charge": 0}, "method": {"name": "r²SCAN supercell, relaxed in a fixed cell", "program": "dft", "known_error": "It wasn't checked against measurement; in seven tests a larger cell changed it by up to 0.34 eV, and may change it by more where the two atoms aren't neighbours or leave their sites."}, "notes": ["Two nearby atoms of unlike elements, from among Sr and Ta, were exchanged in a supercell of 72 atoms that repeats every 9.5 Å, and all atoms were relaxed in the fixed cell.", "Only the neutral defect was calculated, though in a crystal with a gap a charged one may cost less.", "The values leave out spin–orbit coupling.", "The remaining notes are on the crystal's structure and ground state.", "In a wide-gap oxide of Ti, V, Nb, Ta, Mo or W, the gap in r²SCAN is typically 0 to 15% below the measured edge of absorption, by our tests."], "structure": {"cell": {"a": 11.044, "b": 7.638, "c": 5.625}, "sites": [["Sr", "4c", 0.0394, 0.25, 0.0378], ["Ta", "8d", 0.1426, 0.5043, 0.5354], ["O", "4c", 0.1461, 0.25, 0.4695], ["O", "4c", 0.3702, 0.25, 0.1384], ["O", "8d", 0.0242, 0.5337, 0.2819], ["O", "8d", 0.2134, 0.0489, 0.859]], "relaxed_in": "r²SCAN", "starting_structure": "a measured one from the Crystallography Open Database"}, "values": {"energy_to_exchange_two_nearby_atoms_eV": 5.49}, "ground_state": {"method": "r²SCAN", "program": "dft", "energy_above_hull_meV_per_atom": 0, "magnetic_order": "none"}, "notes_on_the_results": {"notes": ["The cheapest pair is Sr–Ta (3.59 Å), whose exchange takes 5.49 eV.", "The mean distance to the atoms that were nearest to each site goes from 2.61 to 2.44 Å with Ta on Sr's site (8 O, which end at 1.84 to 3.30 Å) and from 1.99 to 2.41 Å with Sr on Ta's site (6 O, which end at 2.26 to 2.50 Å). The distances that shorten by 0.4 Å or more, to under 3.6 Å, are 2 O–Ta from 2.59 to 1.89 Å, 1 O–Ta from 2.70 to 1.84 Å, 1 O–Ta from 2.54 to 2.10 Å, 1 Ta–Ta from 3.65 to 3.25 Å, 1 O–Sr from 4.00 to 3.26 Å, 1 O–Ta from 3.65 to 3.20 Å and 10 more, which may include new bonds. Besides, 2 O move by 0.6 to 1.1 Å.", "The crystal's gap in r²SCAN is 3.83 eV, and the swap leaves no level deep in it, and no free electrons or holes. Its filled levels lie up to about 0.1 eV above the valence band.", "A learned potential (PET-OMat) gave DFT its first guesses, and found no other low minimum by pushing the atoms around this pair, leaving aside any in which it goes back. Also relaxed: Sr–Ta (3.61 Å), 0.11 eV higher; Sr–Ta (3.65 Å), 0.21 eV higher; Sr–Ta (3.98 Å), 0.45 eV higher."]}, "run_times": {"this_property": ["The learned potential PET-OMat, relaxations of a supercell with an antisite pair (72 atoms, 4 defect positions): 2.1 min on 16 vCPUs (AMD EPYC).", "r²SCAN relaxation in a fixed cell, 5 runs (72 atoms, 8 k-points): from 34 s to 61 s (both of those: 6 steps) on 16 vCPUs (AMD EPYC), summing to 3.6 min.", "r²SCAN single point, 10 runs (72 atoms): from 37 s to 48 s (both of those: 8 k-points, spin-polarised) on 16 vCPUs (AMD EPYC), summing to 6.8 min.", "r²SCAN single point, 2 runs (36 atoms): 17 s (16 k-points) and 26 s (32 k-points) on 4 vCPUs (AMD EPYC).", "Together these used 3.4 vCPU-hours.", "Its runs, timed or not, include those on the perfect crystal."]}}